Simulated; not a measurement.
{"formula": "Th2Se5", "space_group": "Pbcn", "property": "the gap in a hybrid that is tuned to an exact condition in this crystal", "method": {"name": "an optimally tuned hybrid, starting from the crystal as relaxed in r²SCAN", "program": "Our DFT code; Quantum ESPRESSO 7.5 and the patched development version 8.0dev_s227 for the tuning; Wannier90 4.0.3", "run_in": "an optimally tuned hybrid with spin–orbit coupling", "in_general": "It is a PBE-based variant of Wing et al.'s hybrid (arXiv:2012.03278). Exact exchange has a share 1/ε∞ at long range. At short range it is tuned until removing an electron from a valence Wannier function costs its level's depth. Elements beyond Ni bring spin–orbit coupling. On 16 simple solids' measured cells, ours missed measured gaps by 0.13 eV on average, 0.4 at worst, allowing for omitted zero-point motion. Quantum ESPRESSO gives the energies, Wannier90 the function, pydefect the images' term and our DFT code the bands. Our own scripts find the share and the function's level and spread, and take spin–orbit coupling and off-mesh edges from a simpler hybrid.", "caveats": ["With r²SCAN's permittivity in place of a hybrid's, this version's gaps lay 0.1 eV under the published method's on average in 16 solids, and 0.3 eV under at most."]}, "notes": ["The share at short range was tuned on a Wannier function of the topmost isolated valence bands (14 per formula unit), the one whose mean level was highest in a first trial. Its centre is at Se, and its spread is 2.94 Å²."], "caution": "Some of these results are doubtful; see the notes after them.", "structure": {"cell": {"a": 8.029, "b": 10.722, "c": 8.041}, "sites": [["Th", "8d", 0.262, 0.1471, -0.0129], ["Se", "4c", 0, 0.7496, 0.25], ["Se", "8d", 0.11, 0.1021, 0.3596], ["Se", "8d", 0.1325, 0.3927, 0.1162]], "relaxed_in": "r²SCAN", "starting_structure": "a measured one from the Crystallography Open Database"}, "values": {"band_gap_by_the_optimally_tuned_hybrid_in_eV": 1.39, "excess_of_the_least_direct_gap_over_the_band_gap_by_the_optimally_tuned_hybrid_in_eV": 0.07, "tuned_share_of_exact_exchange_at_short_range_in_%": 32.4, "spread_of_the_Wannier_function_that_it's_tuned_on_in_Å²": 2.94}, "notes_on_the_results": {"notes": ["The crystal as relaxed in r²SCAN was calculated, with no atom moved, in a hybrid based on PBE whose share of exact exchange changes smoothly with the distance between electrons, from one value to another, and is half-way at 1.3 Å. That distance, set by a range parameter of 0.2 per bohr, is held fixed. Quantum ESPRESSO and Wannier90 tuned the share, and our DFT code gave the bands. For Th the tuning used an in-house norm-conserving pseudopotential, which we checked against VASP.", "At long range the share is 5.4%, the inverse of the electronic permittivity, which by perturbation theory in r²SCAN is 18.4, the mean of the principal values 9.2, 23.0 and 23.1. One share is a rough description of screening that differs so much by direction.", "In exact theory, taking an electron out of the highest filled level costs just that level's depth. A solid's bands are too spread out to show whether a hybrid obeys this, so it is asked of the function. In a cell of 56 atoms, with 0.10 eV added for the hole's periodic images, taking the electron out cost 0.17 eV more than the depth at a share of 22%, and 0.01 eV more than the depth at a share of 32%. A straight line through those gives the tuned share, 32.4%. An error of a tenth in the images' term would move that by 0.6 points.", "Band gap in the tuned hybrid, with spin–orbit coupling: 1.39 eV, indirect, from the zone-boundary point k = (0.5, 0.5, 0) to a point near k = (0.31, 0, 0.2). The least direct gap is 1.46 eV, at a point near k = (0.43, 0, 0.08). Without the coupling the band gap is 1.42 eV. The change that the coupling makes was found on a coarser k-mesh. Here k is in the reciprocal axes of the conventional cell.", "This crystal may have f levels at a band edge. None of the solids behind this hybrid's stated error does, so its error here may be larger."]}, "run_times": {"this_calculation": ["Our DFT code, r²SCAN DFPT permittivity and Born charges with their ground state (28 atoms, 36 k-points, 800-point k-mesh for the field's response in a reduced basis): 13 min on 32 vCPUs (AMD EPYC).", "pydefect, image-charge correction: 2 s on 4 vCPUs (Intel Xeon).", "Our DFT code, PBE-based global hybrid single point with band energies (28 atoms, 24 k-points, bands at 4 k-points): 11 min on 32 vCPUs (AMD EPYC).", "Our DFT code, PBE-based global hybrid single point with band energies (28 atoms, 8 k-points, bands at 4 k-points): 5.5 min on 16 vCPUs (AMD EPYC).", "Our DFT code, range-separated hybrid single point (28 atoms, 24 k-points): 7.3 min on 32 vCPUs (AMD EPYC).", "Our DFT code, range-separated hybrid single point (28 atoms, 8 k-points): 5.4 min on 16 vCPUs (AMD EPYC).", "Our DFT code, r²SCAN+SOC single point with band energies (28 atoms, 8 k-points, with a search for the band edges over many further k-points): 55 s on 16 vCPUs (AMD EPYC).", "Our DFT code, PBE-based global hybrid+SOC single point with band energies (28 atoms, 8 k-points, bands at 4 k-points): 21 min on 32 vCPUs (AMD EPYC)."]}}